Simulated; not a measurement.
{"formula": "ZnInGaTe3S", "space_group": "P1", "property": "surface energy and band edges", "of": {"face": "(1 0 0)", "terminations": ["Zn, with Te at 0.47 Å beneath it as cut", "Te, with Ga at 0.96 Å beneath it as cut"]}, "method": {"name": "r²SCAN+rVV10 on a slab", "program": "dft"}, "notes": ["The cut breaks 5.1 Zn–Te (2.64 to 2.65 Å) and 2.6 Ga–Te (2.62 Å) bonds per nm², for the two new faces together.", "The slab's two sides differ, so its energy and stress are their means, and any pair of numbers is in the order of the terminations.", "The slab is bare and stoichiometric. A learned potential (PET-OMat) chose its cut.", "The values leave out spin–orbit coupling.", "The remaining notes are on the crystal's structure and ground state.", "The gap in r²SCAN+rVV10 is typically 20 to 30% too narrow, by our tests.", "With spin–orbit coupling a gap in r²SCAN+rVV10 is usually too narrow, so it needn't be nearer the real one than the gap without."], "caution": "Some of these results are doubtful; see the notes after them.", "structure": {"cell": {"a": 5.995, "b": 6.001, "c": 7.109, "alpha": 113.42, "beta": 114.85, "gamma": 91.76}, "sites": [["Zn", "1a", 0, 0, 0], ["In", "1a", 0.4643, 0.4659, 0.9935], ["Ga", "1a", 0.6971, 0.2379, 0.473], ["Te", "1a", 0.0894, 0.6189, 0.7099], ["Te", "1a", 0.581, 0.062, 0.7119], ["Te", "1a", 0.8795, 0.8778, 0.2706], ["S", "1a", 0.3517, 0.3422, 0.2478]], "relaxed_in": "r²SCAN+rVV10", "starting_structure": "a calculated one from the Open Quantum Materials Database", "slab": {"atoms": 28, "thickness_A": 21.1, "surface_cell": {"a": 6.0, "b": 7.11, "gamma": 113.4}}}, "values": {"mean_surface_energy_J_per_m2": null, "ionisation_energy_eV": null, "electron_affinity_eV": null}, "ground_state": {"method": "r²SCAN+rVV10", "program": "dft", "energy_above_hull_meV_per_atom": 39, "magnetic_order": "none"}, "notes_on_the_results": {"notes": ["As cut, the slab has an electric field inside, from a polar cut or from charge that passes between its sides, and it wasn't relaxed. Another termination of this face needn't have one. Such a field tilts a slab's levels, and makes its energy depend on its thickness. So its figures are unreliable, and none is given as a value."], "on_the_method": {"known_error": "None applies, since it gives no value."}}, "run_times": {"this_property": ["The learned potential PET-OMat, first guess at the structure, which DFT may not use (7 atoms): 13 s on 4 vCPUs (Intel Xeon).", "The learned potential PET-OMat, screening and relaxations of candidate slabs, 6 runs (at most 128 atoms): from 55 s (1 face) to 3.3 min (13 faces) on 16 vCPUs (AMD EPYC), summing to 9.3 min.", "r²SCAN+rVV10 single point, 36 runs: from 8 s (14 atoms, 40 k-points) to 3.8 min (56 atoms, 50 k-points, cell with vacuum) on 16 vCPUs (AMD EPYC), summing to 38 min.", "r²SCAN+rVV10 single point, 5 runs (7 atoms): from 10 s to 15 s (both of those: 60 k-points) on 4 vCPUs, summing to 61 s.", "r²SCAN+rVV10 relaxation in a fixed cell, 2 runs (6 k-points, cell with vacuum): 52 s (42 atoms, 7 steps) and 1.7 min (56 atoms, 9 steps) on 16 vCPUs (AMD EPYC).", "r²SCAN+rVV10 single point with band energies (56 atoms, 8 k-points, bands at 17 k-points, cell with vacuum): 1.9 min on 16 vCPUs (AMD EPYC).", "r²SCAN+rVV10 single point with band energies, 2 runs (7 atoms, bands at 1 k-point): 12 s (45 k-points) and 21 s (100 k-points) on 4 vCPUs (AMD EPYC).", "HSE06 single point with band energies (7 atoms, 100 k-points, bands at 4 k-points): 26 s on 16 vCPUs (AMD EPYC).", "HSE06 single point (42 atoms, 4 k-points, cell with vacuum): 1.9 min on 16 vCPUs (AMD EPYC).", "Together these used 15 vCPU-hours.", "These runs were for 11 cuts of its faces together."]}}